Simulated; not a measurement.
{"subject": "A step of wet etching: the Zr–O bond of ZrF₃–OSi(OH)₃, attacked in water by H₃O⁺ (hydrolysis), with 3 further water molecules", "context": "The cluster is a free molecule that stands for one site of a silicate of Zr, with no lattice to hold it. A metal starts with at most four neighbours here, fewer than it has in many solids, and so may react far more easily than its film. Its levels include its uptake of water, which is taken to be fast, so they aren't like for like with a nonmetal's. It can take up only the case's own few waters, which it shares with any second metal, so it may still have too few. The etchant is met in acid baths. Clusters and etchants are crossed systematically, so this needn't be a workable etch, and one step's rate isn't a film's etch rate.", "cluster_smiles": "O[Si](O)(O)[O:2][Zr:1]([F])([F])[F]", "etchant_smiles": "[OH3+:3]", "numbered_atoms": "1 is the centre, 2 leaves it, and 3 or an atom like it attacks. Protons on N, O, S and halogens are free to move, so the names are of the starting forms.", "total_charge": 1, "method": {"search": "A learned potential (OrbMol-v2), with a correction for the solvent that we fitted to DFT, searched at random for the complexes, intermediates and saddles, with protons passing directly or by way of the other molecules. It kept only paths on which the named etchant breaks the named bond, though a water may bind the centre too, and which leave the cluster's other bonds whole. So an attack by another of the molecules, on another bond or on a capping group may be faster. It also left out structures with a further bridge to a metal, which can be much lower. Most of that search ran on a quicker network that we taught to copy the potential, which then refined the lowest. A second search tried more of the waters on each metal, and other ways of sharing them and their protons, at the minima and saddles of the likelier paths, and a third did so again at those that then seemed to decide the barrier. DFT converged those that seemed clearly lower, and ωB97M-V chose among them. B3LYP-D4 binds each of a metal's ligands about 10 kJ/mol more weakly than ωB97M-V. That, and its liking for H₃O⁺, were then allowed for in choosing those forms, the paths and the side wells. All structures are closed shells, so no path by way of radicals, or of the solid's own electrons and holes, was searched.", "structures_and_vibrations": "B3LYP-D4 in PySCF, in a C-PCM continuum of water with SMD's radii (but at least 2 Å for metals), then converged the lowest candidates, followed each saddle downhill to both its ends by relaxations in short steps, and gave the vibrations, by differences of its forces. Its basis is def2-SVP on H to F, and def2-TZVP on heavier atoms without the main groups' f functions, with diffuse functions on N, chalcogens and halogens. Every structure, vibration and energy here is from DFT or beyond. ", "energies": "Final energies are single points by PySCF, in the def2-TZVPD basis with density fitting, in SMD's continuum of water at 25 °C, with SMD18's radii for Br and I and at least 2 Å for each metal. Elements past Kr have def2's scalar-relativistic core potentials, and there is no other relativity, no spin–orbit coupling and no counterpoise correction. The second continuum is C-PCM, with 1.2 times the van der Waals radii (1.32 Å for H, and at least 2.4 Å for metals) and no surface tensions. The values in a vacuum are on the same structures. There most ions with two or more negative charges don't bind their last electrons, which only the basis holds in. CCSD(T) is a composite estimate of its basis limit in a vacuum, with ωB97M-V's solvation energy added: Hartree–Fock in quadruple zeta, MP2's correlation extrapolated from triple and quadruple zeta (both by PySCF), and Psi4's DLPNO-CCSD(T) less its local MP2 in triple zeta, with its normal cut-offs, but for a tight one on pairs and looser ones on triples. The bases are jun-cc-pV(n+d)Z for H, B to F and Al to Cl, cc-pwCVnZ for the d block, and aug-cc-pwCVnZ less its highest diffuse shell for the heavier p block, with core potentials from Cu on. The d block's outer cores and the heavier p block's d shells are correlated, and other cores are frozen. On 14 small reactions of ours, the local approximation was 0.014 eV (0.6% of their mean size) from canonical CCSD(T) on average, and at most 0.04 eV (3%), and bound every complex a little too weakly.", "charges_and_bond_orders": "Charges, Wiberg's bond orders (both in intrinsic atomic orbitals) and frontier levels are ωB97M-V's in SMD. Atoms are numbered by their lines in that point's own structure, and angles are in degrees.", "free_energies": "A free energy adds to each method's energy the zero-point and thermal terms of a rigid rotor and harmonic oscillator, with Grimme's free-rotor entropy for soft modes, at 1 mol/L. Each state is the lowest arrangement that was found for it, with no symmetry number or entropy of conformers, so values are for one bond. Changes of conformer and of hydrogen bonds, the moves of protons away from an intermediate's centre or within the reactants' and products' complexes, and a metal's uptake of water are all taken to be fast.", "barriers_and_rates": "The barrier is the largest rise in free energy along the path, from the separate reactants, their complex, or any intermediate that is reached before that rise's top. B3LYP-D4, with estimated thermal terms, judges which minima off the path are so reached. But where such a minimum seemed deep enough to raise the barrier, and its way in lay within about 30 kJ/mol of that top, ωB97M-V at 25 °C settles it for all methods. Every method's barrier is along the path that is lowest by ωB97M-V, which needn't be its own lowest. Rates are Eyring's, with no tunnelling or recrossing. The continuum is that of pure water at 25 °C at every temperature, which is a rough stand-in for a hot or concentrated bath, and its own entropy is counted in the energy. Bringing molecules together costs a gas's entropy here, so a barrier from the separate reactants probably grows too fast with temperature, by roughly 15 kJ/mol in 100 K, and these rates give no reliable activation energy."}, "known_errors": "These calculations missed their check against measurements, in every method. On 31 measured rates of molecules in water, ωB97M-V's barriers are 13 kJ/mol (17%) off on average, which is over a hundredfold in rate. It orders 49 of 53 clearly different pairs of molecules' rates rightly, but its differences are about as far off as the measured ones are large. Against 19 etch rates of Si, Ge and their compounds, each taken as one site's barrier, it's 27 kJ/mol (30%) off, and orders only 16 of 21 clear pairs rightly, so it doesn't predict selectivities. Its 22 activation energies are 30 kJ/mol (51%) too low on average. No molecule tested an oxidation, fluoride's attack on Si, or any bond of Si or Ge but Si–O, and nothing tested HfO₂, ZrO₂, a low-k film or any III–V compound but AlN. For metals, ωB97M-V's barriers are 15 kJ/mol (29%) too low on average for eight exchanges on dissolved Al and Ga. Against nine etch rates of metals' oxides they are 44 (54%) too low, and order only 8 of 14 clear pairs rightly. Water's own path also runs in such a bath, so a barrier above water's doesn't mean that this etchant slows the step. In our own tests, three new searches in place of the one, with an earlier and less thorough way of following them up, moved 102 barriers by 4 kJ/mol (6%) on average, 13 of them by over 10, and by at most 26. Converging and vibrating the structures again in a triple-zeta basis on every atom moved 21 smaller cases' barriers by 1.2 kJ/mol (1.4%) on average, and by at most 4. The forces leave out the grid's response. Adding it, on a finer grid, moved 34 structures' free energies by 0.3 kJ/mol on average (0.4% of a typical barrier), and by at most 3.", "separate_reactants": {"about": "The zero of every level is the cluster alone at 1 mol/L, and the etchant together with its waters at 1 mol/L, each in the continuum. Its metal has taken up no more water there, so the other levels include any that it then binds.", "cluster": {"centre": "Zr6", "centre's_charge": 2.07, "centre's_neighbours": [{"atoms": "Zr6–O5", "group": "O(Si), which leaves", "length_ang": 1.943, "bond_order": 0.9, "charge": -0.92, "hydrogen_bonds_accepted": 0}, {"atoms": "Zr6–F7", "group": "F", "length_ang": 1.943, "bond_order": 0.76, "charge": -0.54, "hydrogen_bonds_accepted": 0, "angle_from_the_leaving_atom": 109}, {"atoms": "Zr6–F8", "group": "F", "length_ang": 1.942, "bond_order": 0.76, "charge": -0.54, "hydrogen_bonds_accepted": 0, "angle_from_the_leaving_atom": 109}, {"atoms": "Zr6–F9", "group": "F", "length_ang": 1.942, "bond_order": 0.76, "charge": -0.54, "hydrogen_bonds_accepted": 0, "angle_from_the_leaving_atom": 109}], "highest_filled_eV": -11.41, "lowest_empty_eV": 0.428}, "etchant_with_its_waters": {"molecules": "H₃O⁺ + 3 H₂O", "highest_filled_eV": -12.24, "imaginary_modes_counted_as_real_per_cm": ["30i"]}}, "mechanism": "hydrolysis, in which the metal's uptake of water isn't counted as a step of its own", "lowest_path_found": [{"point": "the reactants' complex", "molecules": "SiZrH₇O₆F₃ + H₃O⁺ + H₂O", "free_energy_at_25_C_kJ_per_mol": {"ωB97M-V": -42.4, "PBE0-D3(BJ)": -29.4, "r²SCAN-D4": -41.4, "LC-ωPBE-D3(BJ)": -32.9, "ωB97M-V in C-PCM": -66.0}, "energy_without_thermal_terms_by_ωB97M-V_kJ_per_mol": -120.6, "centre": "Zr6", "centre's_charge": 1.88, "centre's_neighbours": [{"atoms": "Zr6–O5", "group": "O(Si), which leaves", "length_ang": 1.99, "bond_order": 0.81, "charge": -0.93, "hydrogen_bonds_accepted": 0}, {"atoms": "Zr6–F7", "group": "F", "length_ang": 1.968, "bond_order": 0.72, "charge": -0.56, "hydrogen_bonds_accepted": 0, "angle_from_the_leaving_atom": 98}, {"atoms": "Zr6–F8", "group": "F", "length_ang": 2.051, "bond_order": 0.53, "charge": -0.57, "hydrogen_bonds_accepted": 1, "angle_from_the_leaving_atom": 97}, {"atoms": "Zr6–F9", "group": "F", "length_ang": 1.977, "bond_order": 0.7, "charge": -0.57, "hydrogen_bonds_accepted": 0, "angle_from_the_leaving_atom": 103}, {"atoms": "Zr6–O12", "group": "OH₂", "length_ang": 2.267, "bond_order": 0.34, "charge": -0.72, "hydrogen_bonds_accepted": 0, "angle_from_the_leaving_atom": 87}, {"atoms": "Zr6–O13", "group": "OH₂", "length_ang": 2.29, "bond_order": 0.32, "charge": -0.7, "hydrogen_bonds_accepted": 0, "angle_from_the_leaving_atom": 169}]}, {"point": "saddle 1", "what": "Between the two ends of its descents, Zr6–O5 breaks.", "unstable_mode_per_cm": "64i", "that_mode_mostly_changes": ["O5–Zr6"], "free_energy_at_25_C_kJ_per_mol": {"ωB97M-V": -37.8, "PBE0-D3(BJ)": -3.3, "r²SCAN-D4": -28.0, "LC-ωPBE-D3(BJ)": -18.9, "ωB97M-V in C-PCM": -70.3}, "energy_without_thermal_terms_by_ωB97M-V_kJ_per_mol": -119.4, "centre": "Zr6", "centre's_charge": 1.87, "centre's_neighbours": [{"atoms": "Zr6–O5", "group": "OH(Si), which leaves", "length_ang": 2.692, "bond_order": 0.14, "charge": -0.87, "hydrogen_bonds_accepted": 0}, {"atoms": "Zr6–F7", "group": "F", "length_ang": 1.963, "bond_order": 0.73, "charge": -0.55, "hydrogen_bonds_accepted": 0, "angle_from_the_leaving_atom": 149}, {"atoms": "Zr6–F8", "group": "F", "length_ang": 2.005, "bond_order": 0.62, "charge": -0.57, "hydrogen_bonds_accepted": 1, "angle_from_the_leaving_atom": 70}, {"atoms": "Zr6–F9", "group": "F", "length_ang": 1.986, "bond_order": 0.67, "charge": -0.57, "hydrogen_bonds_accepted": 0, "angle_from_the_leaving_atom": 68}, {"atoms": "Zr6–O10", "group": "OH₂", "length_ang": 2.323, "bond_order": 0.32, "charge": -0.69, "hydrogen_bonds_accepted": 0, "angle_from_the_leaving_atom": 130}, {"atoms": "Zr6–O11", "group": "OH₂", "length_ang": 2.286, "bond_order": 0.33, "charge": -0.69, "hydrogen_bonds_accepted": 0, "angle_from_the_leaving_atom": 65}, {"atoms": "Zr6–O12", "group": "OH₂", "length_ang": 2.286, "bond_order": 0.36, "charge": -0.69, "hydrogen_bonds_accepted": 0, "angle_from_the_leaving_atom": 74}, {"atoms": "Zr6–O13", "group": "OH₂", "length_ang": 2.358, "bond_order": 0.29, "charge": -0.7, "hydrogen_bonds_accepted": 0, "angle_from_the_leaving_atom": 119}], "other_imaginary_modes_counted_as_real_per_cm": ["61i"]}, {"point": "the products' complex", "molecules": "ZrH₆O₃F₃⁺ + SiH₄O₄ + H₂O", "free_energy_at_25_C_kJ_per_mol": {"ωB97M-V": -50.6, "PBE0-D3(BJ)": -36.7, "r²SCAN-D4": -47.0, "LC-ωPBE-D3(BJ)": -44.5, "ωB97M-V in C-PCM": -75.7}, "energy_without_thermal_terms_by_ωB97M-V_kJ_per_mol": -118.6, "centre": "Zr6", "centre's_charge": 1.93, "centre's_neighbours": [{"atoms": "Zr6–O5", "group": "OH(Si), which leaves", "length_ang": 4.317, "bond_order": 0, "charge": -0.87, "hydrogen_bonds_accepted": 1}, {"atoms": "Zr6–F7", "group": "F", "length_ang": 1.958, "bond_order": 0.74, "charge": -0.55, "hydrogen_bonds_accepted": 0}, {"atoms": "Zr6–F8", "group": "F", "length_ang": 1.96, "bond_order": 0.74, "charge": -0.55, "hydrogen_bonds_accepted": 0}, {"atoms": "Zr6–F9", "group": "F", "length_ang": 1.959, "bond_order": 0.74, "charge": -0.55, "hydrogen_bonds_accepted": 0}, {"atoms": "Zr6–O11", "group": "OH₂", "length_ang": 2.223, "bond_order": 0.38, "charge": -0.7, "hydrogen_bonds_accepted": 0}, {"atoms": "Zr6–O12", "group": "OH₂", "length_ang": 2.228, "bond_order": 0.38, "charge": -0.71, "hydrogen_bonds_accepted": 0}, {"atoms": "Zr6–O13", "group": "OH₂", "length_ang": 2.215, "bond_order": 0.39, "charge": -0.71, "hydrogen_bonds_accepted": 0}]}], "barrier": {"at_25_C_kJ_per_mol": {"ωB97M-V": 4.6, "PBE0-D3(BJ)": 26.0, "r²SCAN-D4": 13.4, "LC-ωPBE-D3(BJ)": 13.9, "ωB97M-V in C-PCM": 0.0}, "range_over_the_methods_kJ_per_mol": 26.0, "by_ωB97M-V_it_runs": "from the reactants' complex to saddle 1", "its_parts_by_ωB97M-V_kJ_per_mol": {"energy_in_a_vacuum": -10.8, "the_continuum": 12.1, "zero_point_energy": 0.6, "thermal_enthalpy": -0.7, "minus_T_times_entropy": 3.3}, "the_same_rise_by_the_structures'_B3LYP-D4_kJ_per_mol": 49.5}, "rates": [{"celsius": 25, "barrier_by_ωB97M-V_kJ_per_mol": 4.6, "log10_of_the_rate_per_second_with_1_mol_per_L_of_etchant": {"ωB97M-V": 12.0, "PBE0-D3(BJ)": 8.2, "r²SCAN-D4": 10.5, "LC-ωPBE-D3(BJ)": 10.4, "ωB97M-V in C-PCM": 12.8}}, {"celsius": 80, "barrier_by_ωB97M-V_kJ_per_mol": 5.0, "log10_of_the_rate_per_second_with_1_mol_per_L_of_etchant": {"ωB97M-V": 12.1, "PBE0-D3(BJ)": 9.0, "r²SCAN-D4": 10.8, "LC-ωPBE-D3(BJ)": 10.7, "ωB97M-V in C-PCM": 12.9}}, {"celsius": 160, "barrier_by_ωB97M-V_kJ_per_mol": 5.5, "log10_of_the_rate_per_second_with_1_mol_per_L_of_etchant": {"ωB97M-V": 12.3, "PBE0-D3(BJ)": 9.7, "r²SCAN-D4": 11.2, "LC-ωPBE-D3(BJ)": 11.2, "ωB97M-V in C-PCM": 13.0}}], "net_reaction": {"about": "That bond's reaction with the neutral reagent, between separate molecules in the continuum with no explicit water, each at 1 mol/L but for water, which is pure. Against eight measured equilibria, ωB97M-V's net reactions are 28 kJ/mol (109%) too favourable for the four in which HF replaces a borate's OH, and 6 (47%) off on average for the rest.", "smiles": "O + O[Si](O)(O)[O][Zr]([F])([F])[F] >> O[Si](O)(O)O + [OH][Zr]([F])([F])[F]", "free_energy_at_25_C_kJ_per_mol": {"ωB97M-V": 2.9, "PBE0-D3(BJ)": 3.8, "r²SCAN-D4": 1.5, "LC-ωPBE-D3(BJ)": 4.9, "CCSD(T)": 6.6, "ωB97M-V in C-PCM": 1.3}, "energy_without_thermal_terms_by_ωB97M-V_kJ_per_mol": 30.3}, "starts_in_the_search": 11786, "doubts": ["Some of these results are doubtful; see the notes after them."], "series": ["MF₃–OSi(OH)₃, in which what changes is the element M", "ZrF₃–OSi(OH)₃ with each etchant"], "structures_ang": {"the separate cluster": ["O -0.455 2.127 -0.465", "Si -0.181 0.593 -0.975", "O -1.455 -0.042 -1.780", "O 1.003 0.496 -2.099", "O 0.182 -0.232 0.372", "Zr 0.445 -1.350 1.939", "F 2.032 -2.439 1.675", "F 0.681 -0.204 3.490", "F -1.121 -2.474 2.174", "H -0.705 2.794 -1.123", "H -2.318 -0.069 -1.340", "H 1.893 0.799 -1.866"], "the reactants' complex": ["O 1.062 -2.500 -0.499", "Si -0.183 -2.193 0.529", "O -0.234 -3.417 1.602", "O -1.526 -2.134 -0.442", "O -0.091 -0.738 1.202", "Zr -0.086 1.230 1.495", "F -1.489 1.313 2.873", "F -1.412 1.721 0.010", "F 1.429 1.485 2.738", "O -1.503 0.039 -1.907", "O 1.041 -0.293 -2.236", "O 1.476 1.346 -0.143", "O 0.080 3.512 1.414", "H 1.941 -2.699 -0.141", "H -0.811 -3.350 2.379", "H -1.823 -2.939 -0.896", "H -1.538 0.772 -1.213", "H -0.526 -0.025 -2.197", "H -1.664 -0.822 -1.398", "H 1.219 -1.172 -1.830", "H 1.518 -0.263 -3.080", "H 1.847 2.207 -0.393", "H 1.384 0.807 -0.973", "H -0.587 4.068 0.980", "H 0.475 4.043 2.126"], "saddle 1": ["O 0.132 2.632 -1.591", "Si 0.150 1.219 -2.395", "O 0.994 1.379 -3.772", "O -1.336 0.640 -2.779", "O 0.756 0.070 -1.375", "Zr -0.386 -0.669 0.948", "F -1.816 -1.621 1.898", "F -0.960 1.187 0.451", "F 0.416 -2.210 -0.014", "O -0.568 0.481 2.958", "O 1.649 0.350 1.166", "O -1.980 -0.952 -0.664", "O 0.881 -1.875 2.530", "H -0.259 2.560 -0.699", "H 1.862 1.811 -3.767", "H -1.961 1.165 -3.302", "H -0.628 0.009 3.805", "H 0.032 1.231 3.107", "H 1.067 -0.774 -1.742", "H 2.309 -0.110 1.711", "H 2.057 0.523 0.299", "H -1.895 -0.431 -1.500", "H -2.176 -1.867 -0.925", "H 0.545 -1.985 3.434", "H 1.114 -2.766 2.219"], "the products' complex": ["O -1.471 1.305 -0.717", "Si -1.911 1.150 0.862", "O -3.014 2.246 1.340", "O -2.601 -0.274 1.197", "O -0.444 1.365 1.582", "Zr 2.392 -0.359 -1.179", "F 3.417 -1.850 -0.430", "F 2.537 -0.779 -3.088", "F 3.820 0.982 -1.133", "O -0.958 -2.375 0.697", "O 1.698 -0.097 0.917", "O 1.064 1.404 -1.482", "O 0.490 -1.482 -1.341", "H -2.101 1.077 -1.419", "H -2.844 3.190 1.198", "H -2.061 -1.089 1.043", "H -0.392 -2.571 1.463", "H -1.409 -3.210 0.492", "H -0.411 1.535 2.537", "H 1.818 -0.778 1.599", "H 0.913 0.459 1.176", "H 1.384 2.309 -1.336", "H 0.098 1.382 -1.229", "H 0.051 -1.720 -2.172", "H -0.064 -1.820 -0.579"]}, "notes_on_the_results": {"doubts": ["The structures' own method gives a barrier 45 kJ/mol higher, so ωB97M-V's own saddle may lie elsewhere."]}, "run_times": ["search by a learned potential (OrbMol-v2) plus a model of solvation (25 atoms): 594 s on 32 vCPUs (AMD EPYC).", "convergence of saddles, with the descents to their ends, by B3LYP-D4 in C-PCM water, in PySCF, 2 runs (25 atoms): 887 to 898 s each on 8 vCPUs (AMD EPYC).", "relaxation of the lowest candidates by B3LYP-D4 in C-PCM water, in PySCF, 4 runs (12 to 25 atoms): 175 to 609 s each on 8 vCPUs (AMD EPYC, Intel Xeon).", "search by a learned potential (OrbMol-v2) plus a model of solvation, 5 runs (12 to 25 atoms): 111 to 881 s each on 16 vCPUs (AMD EPYC, Intel Xeon).", "vibrations by B3LYP-D4 in C-PCM water, in PySCF, 5 runs (12 to 25 atoms): 112 to 1,270 s each on 16 vCPUs (AMD EPYC, Intel Xeon).", "def2-TZVPD single points in PySCF, in four functionals in SMD water, and in ωB97M-V also in C-PCM and a vacuum, 5 runs (25 atoms): 469 to 734 s each on 8 vCPUs (AMD EPYC, Intel Xeon).", "relaxation of the lowest candidates by B3LYP-D4 in C-PCM water, in PySCF, 4 runs (3 to 13 atoms): 17 to 107 s each on 4 vCPUs (AMD EPYC).", "vibrations by B3LYP-D4 in C-PCM water, in PySCF, 4 runs (3 to 13 atoms): 7 to 149 s each on 4 vCPUs (AMD EPYC, Intel Xeon).", "search by a learned potential (OrbMol-v2) plus a model of solvation, 3 runs (3 to 9 atoms): 10 to 208 s each on 4 vCPUs (AMD EPYC).", "def2-TZVPD single points in PySCF, in four functionals in SMD water, and in ωB97M-V also in C-PCM and a vacuum, 5 runs (3 to 13 atoms): 18 to 399 s each on 4 vCPUs (AMD EPYC, Intel Xeon)."]}